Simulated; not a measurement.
{"formula": "CuMn5(PO4)4", "space_group": "P2_1", "property": "magnetic ground state among collinear orders", "method": {"name": "r²SCAN+U (U = 1.7 eV on Mn)", "program": "dft", "known_error": "On oxides and halides with a U in our tests, it told rightly whether a magnet has a net moment or is an antiferromagnet in 158 of 184, missed measured ordered moments by 0.3 μB on average, and gave an order to 10 of 11 that really have none. Its competing phases and elements may have used any of our builds. Put on one zero, their energies agreed within 0.13 meV per atom in nine of ten, but about one magnetic run in fifty ended in another state."}, "notes": ["The moments are spins alone, and a site's is that within a sphere whose radius is about 0.4 of its atom's shortest bond.", "A label such as Mn1 counts that element's sites, in the structure's order.", "r²SCAN binds monovalent Cu in oxides too weakly against divalent Cu and the metal, by about 0.1 eV for each Cu atom in our test against measurement. So it makes Cu₂O unstable against CuO and Cu, though the real one is stable."], "caution": "Some of these results are doubtful; see the notes after them.", "values": {"magnetic_order": "antiferromagnetic", "kind_of_order_is_decided_in_this_method": false, "net_moment_μB_per_formula_unit": 0.0, "site_moments_μB": {"Cu": [0.67, -0.67], "Mn1": [4.15, -4.15], "Mn2": [4.19, -4.19], "Mn3": [4.15, -4.15], "Mn4": [4.23, -4.23], "Mn5": [4.02, -4.02], "O3": [0.03, -0.03], "O8": [0.04, -0.04], "O11": [0.03, -0.03], "O13": [0.04, -0.04], "O15": [0.04, -0.04]}, "list_of_orders": [{"order": "the ground state's order (spins opposed in all of the Mn2–Mn3 pairs at 3.31 Å, none of the Mn1–Mn4 pairs at 3.32 Å, all of the Cu–Mn2 pairs at 3.41 Å, all of the Mn1–Mn5 pairs at 3.44 Å, all of the Mn3–Mn5 pairs at 3.57 Å and all of the Cu–Mn4 pairs at 4.10 Å)", "energy_meV_per_magnetic_atom": -12.4}, {"order": "spins opposed in none of the Mn2–Mn3 pairs at 3.31 Å, none of the Mn1–Mn4 pairs at 3.32 Å, half of the Cu–Mn2 pairs at 3.41 Å, all of the Mn1–Mn5 pairs at 3.44 Å, half of the Mn3–Mn5 pairs at 3.57 Å and all of the Cu–Mn4 pairs at 4.10 Å", "energy_meV_per_magnetic_atom": -12.3}, {"order": "spins opposed in none of the Mn2–Mn3 pairs at 3.31 Å, none of the Mn1–Mn4 pairs at 3.32 Å, none of the Cu–Mn2 pairs at 3.41 Å, all of the Mn1–Mn5 pairs at 3.44 Å, none of the Mn3–Mn5 pairs at 3.57 Å and all of the Cu–Mn4 pairs at 4.10 Å", "energy_meV_per_magnetic_atom": -12.1}, {"order": "Cu opposed to Mn (spins opposed in none of the Mn2–Mn3 pairs at 3.31 Å, none of the Mn1–Mn4 pairs at 3.32 Å, all of the Cu–Mn2 pairs at 3.41 Å, none of the Mn1–Mn5 pairs at 3.44 Å, none of the Mn3–Mn5 pairs at 3.57 Å and all of the Cu–Mn4 pairs at 4.10 Å)", "energy_meV_per_magnetic_atom": -9.3}, {"order": "parallel spins", "energy_meV_per_magnetic_atom": 0}]}, "structure": {"cell": {"a": 6.092, "b": 11.708, "c": 8.841, "beta": 99.01}, "sites": [["Cu", "2a", 0.0818, 0.0045, 0.1971], ["Mn", "2a", 0.0882, 0.3555, 0.4523], ["Mn", "2a", 0.124, 0.6528, 0.1271], ["Mn", "2a", 0.3778, 0.2625, 0.8799], ["Mn", "2a", 0.4126, 0.5781, 0.5591], ["Mn", "2a", 0.4259, 0.8954, 0.7622], ["P", "2a", 0.047, 0.3735, 0.1124], ["P", "2a", 0.1406, 0.1085, 0.5892], ["P", "2a", 0.3614, 0.8236, 0.4051], ["P", "2a", 0.4363, 0.5347, 0.894], ["O", "2a", -0.0016, 0.4926, 0.0336], ["O", "2a", 0.0773, 0.284, 0.9904], ["O", "2a", 0.0741, 0.5359, 0.4335], ["O", "2a", 0.1284, 0.1805, 0.7352], ["O", "2a", 0.1349, 0.8371, 0.7972], ["O", "2a", 0.1461, 0.8966, 0.373], ["O", "2a", 0.1562, 0.1845, 0.452], ["O", "2a", 0.2211, 0.5291, 0.7759], ["O", "2a", 0.252, 0.3831, 0.2364], ["O", "2a", 0.3545, 0.0351, 0.6172], ["O", "2a", 0.3489, 0.7554, 0.5523], ["O", "2a", 0.3723, 0.7434, 0.2676], ["O", "2a", 0.3795, 0.0634, 0.2035], ["O", "2a", 0.4187, 0.63, 0.0118], ["O", "2a", 0.4259, 0.3963, 0.5738], ["O", "2a", 0.486, 0.4203, 0.9782]], "relaxed_in": "r²SCAN+U (U = 1.7 eV on Mn)", "starting_structure": "a calculated one from the Alexandria database"}, "ground_state": {"method": "r²SCAN+U", "program": "dft", "energy_above_hull_meV_per_atom": 17}, "notes_on_the_results": {"notes": ["By their coarse meshes of k-points, the list's energies can be several meV off.", "The magnetic order is undecided, since the lowest states are too close to rank with confidence. One of them has a net moment of 4.0 μB per formula unit, and the values are for another. Spins are opposed in all of the Mn2–Mn3 pairs at 3.31 Å and in none of the Mn1–Mn4 pairs at 3.32 Å.", "This is the lowest state found from 124 collinear starts. The list's distances and energies, per Cu or Mn atom, are from rougher runs with fewer k-points, on the structure relaxed from parallel spins. With the two compared states relaxed and with the full k-points, this state lies 13.6 meV per Cu or Mn atom below parallel spins. The list leaves out further states, from −11.9 up.", "The electrons with a U may settle in several states, and this is the lowest that a search found in this cell.", "The crystal has moments on Cu, which has no U, and in our tests on such compounds the gap in r²SCAN+U was typically a third of HSE06's."]}}